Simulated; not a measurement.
{"material": "amorphous C₅₄B₂₆Si₁₁N₉ at 2.165 g/cm³", "nominal_atomic_percent": {"B": 26.0, "C": 54.0, "N": 9.0, "Si": 11.0}, "how_its_cells_were_made": "Learned potentials (NEPs) cooled 6 melts of about 100 atoms (starting temperature 3800 to 4200 K) at 8.4 to 35 K/ps, at the stated density. Of several coolings of each, the amorphous one of lowest energy was annealed by the learned potential PET-MAD. The amorphous ones were 5 from NEP89. VASP, in r²SCAN+rVV10 without spin, then relaxed each glass's atoms at 0 K. Springs hindered gas molecules from forming while it was hot. The density is an input. So fast a quench leaves far more dangling bonds than a real film has, and the composition may really crystallise or unmix.", "remarks": ["Some of these results are doubtful; see the notes after them."], "cell": "Number 2 of 5. One cell's values scatter about the glass's.", "atoms_in_the_cell": {"B": 25, "C": 53, "N": 9, "Si": 11}, "structure": {"method": "A learned potential's quench, last relaxed in r²SCAN+rVV10 by our DFT code.", "cubic_cell_side_angstrom": 10.096, "positions_angstrom": {"B": [[8.19, 2.56, 0.24], [2.94, 7.7, 4.72], [0.44, 7.12, 2.63], [9.14, 2.6, 8.4], [5.82, 1.49, 0.23], [0.16, 1.28, 4.64], [9.57, 1.09, 6.48], [9.21, 3.74, 6.16], [0.89, 4.41, 2.48], [3.13, 4.9, 9.26], [8.47, 6.63, 5.86], [0.26, 6.04, 5.51], [8.48, 4.5, 8.74], [5.11, 6.1, 4.31], [0.89, 0.74, 7.89], [5.43, 7.68, 7.93], [6.85, 4.09, 2.96], [0.77, 3.47, 10.07], [5.3, 3.22, 9.82], [3.59, 4.2, 3.84], [7.5, 6.54, 3.93], [3.81, 8.8, 1.62], [1.16, 5.86, 0.61], [5.61, 9.37, 6.13], [8.72, 8.15, 2.14]], "C": [[3.79, 2.69, 5.63], [1.46, 2.54, 6.27], [8.52, 5.3, 4.07], [2.47, 3.3, 5.68], [3.47, 3.69, 2.36], [2.43, 4.53, 4.91], [9.0, 5.12, 5.42], [1.93, 1.53, 7.16], [6.29, 0.06, 0.57], [2.1, 8.49, 8.18], [0.84, 6.97, 9.68], [6.9, 8.99, 3.98], [8.66, 7.97, 0.56], [4.57, 4.37, 9.19], [9.9, 8.98, 8.83], [1.88, 7.13, 8.64], [6.21, 5.47, 3.35], [7.43, 7.93, 3.03], [2.81, 6.11, 8.29], [9.87, 7.88, 9.74], [5.88, 1.14, 4.55], [0.81, 5.88, 2.1], [7.03, 7.07, 5.51], [8.47, 4.17, 3.17], [5.24, 0.69, 5.71], [4.55, 3.21, 4.6], [5.53, 2.42, 4.03], [3.54, 6.33, 7.04], [5.07, 6.38, 7.0], [2.12, 3.73, 1.6], [1.96, 4.55, 0.22], [10.07, 8.48, 2.95], [8.96, 10.0, 8.78], [0.0, 2.45, 5.78], [4.55, 2.94, 1.89], [1.71, 5.7, 5.41], [6.7, 2.66, 9.98], [9.41, 1.08, 8.02], [8.58, 1.3, 1.24], [4.11, 7.22, 3.77], [1.39, 2.35, 0.94], [1.05, 9.37, 8.28], [9.32, 3.53, 9.73], [3.24, 1.0, 7.2], [5.72, 6.4, 5.73], [9.68, 3.59, 2.81], [6.66, 0.25, 3.68], [5.92, 2.77, 2.64], [6.57, 8.5, 5.27], [2.76, 6.64, 5.88], [4.38, 7.66, 2.49], [4.43, 2.09, 0.66], [4.16, 1.46, 6.25]], "N": [[2.75, 9.83, 1.79], [4.99, 8.87, 7.31], [7.44, 5.54, 8.92], [1.96, 8.75, 4.5], [0.8, 1.08, 3.37], [8.73, 3.68, 7.51], [9.77, 0.13, 5.42], [9.74, 7.34, 5.78], [5.82, 7.68, 9.29]], "Si": [[10.08, 1.93, 2.08], [0.2, 8.67, 4.88], [8.05, 9.86, 0.24], [6.08, 6.87, 2.11], [4.95, 9.06, 0.03], [6.9, 1.17, 2.11], [2.81, 1.25, 0.82], [7.16, 6.86, 0.04], [1.51, 9.61, 3.01], [3.64, 9.56, 8.14], [5.8, 5.27, 8.35]]}}, "density": {"method": "It's an input.", "g_per_cm3": 2.16}, "pressure": {"method": "The static pressure at that density, in r²SCAN+rVV10 by our DFT code.", "known_error": "It was within 1.5 GPa of VASP's in 19 films. It depends on the quench, and isn't a prediction of a deposited film's stress.", "gpa": -2.7}, "thermal_conductivity": {"method": "Calculated by the harmonic theory of Allen and Feldman, in r²SCAN+rVV10 without spin, by our plane-wave PAW DFT code. That relaxed the cell's atoms again at its volume, to 0.003 eV/Å, and found its force constants by perturbation theory, at 500 eV and the k-point (¼, ¼, ¼). They were interpolated to 4×4×4 wavevectors, with the long-ranged forces of the Born charges. A mode's diffusivity sums its couplings to the others by the heat flux, and we gave that sum's delta function a Gaussian's standard deviation of 2.3 meV, which is four spacings of the lower half of the modes. The modes have Bose–Einstein statistics, and the structure is frozen at every temperature. Anharmonicity, the long free paths of sound waves, any electrons' heat and a film's interfaces are left out.", "known_error": "It failed its check, and can read far too low. For 17 films of silicon nitride, silicon and carbon at room temperature, it gave a median 0.7 of the measured value, and 0.4 to 1.0 for eight in ten. It told them apart no better than one constant does. Hydrogenated silicon came out at a third of the measured value, and a bulk diamond-like carbon at under a tenth. Three carbon films read 0.8 to 1.5 at room temperature, and 0.4 to 0.9 at 100 K.", "cautions": ["Some of these results are doubtful; see the notes after them."], "at_300_k_w_per_m_k": 1.32, "along_x_y_and_z_at_300_k_w_per_m_k": [1.44, 1.42, 1.09], "by_temperature_w_per_m_k": {"100 K": 0.41, "150 K": 0.698, "200 K": 0.949, "250 K": 1.15, "300 K": 1.32, "400 K": 1.54, "500 K": 1.68, "600 K": 1.78}, "notes_on_the_results": {"cautions": ["In this cell, halving or doubling the Gaussian changes the value at 100 K by 12%."]}}, "dielectric_response": {"method": "Perturbation theory in r²SCAN+rVV10 by our DFT code, on a shifted 2×2×2 mesh, with the ions' part from the harmonic modes at Γ. One soft mode can dominate that part in a cell.", "known_error": "These weren't checked against measurements, and defect levels in a quenched cell's gap can inflate them. In 16 cells the electronic constant was a median 7% above that of a method in VASP, and the static one 11%. In this cell, the program warned that the k-points may be too few for this response.", "electronic_dielectric_constant": 12.1, "static_dielectric_constant": 16.5, "mean_born_charges_e": {"B": 1.76, "C": -1.0, "N": -2.45, "Si": 2.85}}, "notes_on_the_results": {"remarks": ["1 of the 6 melts ended with crystallites or stacked layers, and is left out."]}, "run_times": ["r²SCAN+rVV10 relaxation, perturbation theory with a field and Allen–Feldman sums in our DFT code (98 atoms): 465 s on 16 vCPUs (AMD EPYC)."]}